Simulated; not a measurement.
{"formula": "C15H13N3O5SZn", "space_group": "P-1", "property": "Bader charges", "method": {"name": "r²SCAN+rVV10, with Bader's analysis of the density", "program": "our DFT code", "known_error": "In our tests on over 100 crystals, our DFT code's and VASP's mean charges of an element differed by 0.01 e in the median, and by about 0.3 e at most, in perchlorates, where our DFT code's match a calculation with all the electrons."}, "notes": ["Sites are numbered by element in the order of the structure's list, and are given only where an element's atoms differ by 0.05 e or more.", "A Bader charge is not an oxidation state: in a salt it's usually smaller, and in an alloy it also counts how the atoms share the space.", "Our own script averages the atoms' charges, and gives any maximum of the density on a bond between two like atoms of a non-metal or metalloid to those atoms.", "The remaining notes are on the crystal's structure and ground state.", "In a crystal of molecules, the gap in r²SCAN+rVV10 was typically 35 to 45% narrower than by G₀W₀ in our tests."], "structure": {"cell": {"a": 9.625, "b": 9.469, "c": 9.946, "alpha": 106.23, "beta": 117.82, "gamma": 100.73}, "sites": [["N", "2i", 0, 0.2482, 0.2442], ["N", "2i", 0.1816, 0.5503, 0.4428], ["N", "2i", 0.2013, 0.0928, 0.3121], ["H", "2i", -0.0159, 0.869, 0.4613], ["H", "2i", 0.0598, 0.6408, 0.0837], ["H", "2i", 0.151, 0.2312, 0.982], ["H", "2i", 0.1948, 0.4084, 0.7435], ["H", "2i", 0.2945, 0.9412, 0.657], ["H", "2i", 0.3136, 0.1061, 0.0335], ["H", "2i", 0.33, 0.6403, 0.9208], ["H", "2i", 0.3627, 0.8068, 0.2948], ["H", "2i", 0.3648, 0.2704, 0.889], ["H", "2i", 0.3629, 0.252, 0.7291], ["H", "2i", 0.4114, 0.7239, 0.6359], ["H", "2i", 0.4443, 0.102, 0.4433], ["H", "2i", 0.4748, 0.9271, 0.0859], ["Zn", "2i", 0.2582, 0.3501, 0.4068], ["C", "2i", 0.0184, 0.1606, 0.8894], ["C", "2i", 0.0143, 0.5125, 0.3373], ["C", "2i", 0.0374, 0.0031, 0.1938], ["C", "2i", 0.0601, 0.3751, 0.6584], ["C", "2i", 0.0412, 0.7807, 0.4577], ["C", "2i", 0.0767, 0.9089, 0.8441], ["C", "2i", 0.0864, 0.6562, 0.7779], ["C", "2i", 0.0993, 0.7677, 0.1478], ["C", "2i", 0.2134, 0.82, 0.5655], ["C", "2i", 0.2505, 0.9786, 0.9632], ["C", "2i", 0.2593, 0.7166, 0.8989], ["C", "2i", 0.269, 0.861, 0.2677], ["C", "2i", 0.2783, 0.7008, 0.554], ["C", "2i", 0.3139, 0.0231, 0.348], ["C", "2i", 0.3404, 0.8796, 0.9911], ["O", "2i", 0.2745, 0.5251, 0.1513], ["O", "2i", 0.325, 0.192, 0.7787], ["O", "2i", 0.392, 0.3751, 0.309], ["O", "2i", 0.4261, 0.3705, 0.6318], ["O", "2i", 0.46, 0.3993, 0.1112], ["S", "2i", 0.4197, 0.4813, 0.2286]], "relaxed_in": "r²SCAN+rVV10", "starting_structure": "a measured one from the Crystallography Open Database"}, "values": {"mean_charges_e": {"N": -1.34, "H": 0.19, "Zn": 1.35, "C": 0.21, "O": -1.38, "S": 4.05}, "charges_of_unlike_sites_e": {"H1": 0.09, "H2": 0.12, "H3": 0.11, "H4": 0.11, "H5": 0.12, "H6": 0.11, "H7": 0.14, "H8": 0.11, "H9": 0.62, "H10": 0.61, "H11": 0.13, "H12": 0.07, "H13": 0.1, "C1": -0.01, "C2": 0.52, "C3": 0.53, "C4": -0.01, "C5": -0.02, "C6": 0.55, "C7": 0.55, "C8": -0.01, "C9": -0.03, "C10": -0.01, "C11": 0.01, "C12": -0.02, "C13": 0.52, "C14": 0.54, "C15": -0.02, "O1": -1.42, "O2": -1.25, "O3": -1.41, "O4": -1.4, "O5": -1.43}, "mean_basin_volumes_Å3": {"N": 13.3, "H": 5.2, "Zn": 10.5, "C": 10.0, "O": 17.2, "S": 3.5}}, "ground_state": {"method": "r²SCAN+rVV10", "program": "our DFT code", "energy_above_hull_meV_per_atom": 208, "magnetic_order": "none"}, "notes_on_the_results": {"notes": ["The remaining notes are on the crystal's structure and ground state.", "Its volume ends 6% smaller than in the measured structure from which it began. The calculation leaves out thermal and zero-point expansion."]}, "run_times": {"this_property": ["Our DFT code, r²SCAN+rVV10 single point with Bader charges (76 atoms, 4×4×4 k-mesh): 82 s on 16 vCPUs (Intel Xeon)."]}}